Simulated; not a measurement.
{"formula": "AgSb", "space_group": "Cmcm", "property": "electric field gradients and quadrupole couplings", "method": {"name": "r²SCAN+rVV10", "program": "dft", "known_error": "In our tests on 74 crystals, 83 quadrupole couplings of various elements lay typically 10% from the measured ones, and within 25% four times in five, though small ones can be far off."}, "notes": ["The gradients are for atoms at rest. Vzz is the tensor's principal value of largest size. A coupling is the size of eQVzz/h, for the isotope's tabulated quadrupole moment Q (Stone, IAEA, INDC(NDS)-0833, 2021).", "Spin–orbit coupling is left out, which can move the gradients at and beside Sb. In our tests it moved some heavy elements' by next to nothing, and Bi's in Bi₂Se₃ by over half."], "caution": "Some of these results are doubtful; see the notes after them.", "values": {"sites": {"Ag": {"Vzz_1e21_V_per_m2": 0.79, "asymmetry": 0.06}, "Sb": {"Vzz_1e21_V_per_m2": 6.32, "asymmetry": 0.5, "Vzz_axis": "along a (towards a neighbouring Sb)", "isotope": "121Sb", "quadrupole_coupling_size_MHz": 83.0, "highest_NQR_line_MHz": 23.8}}}, "structure": {"cell": {"a": 3.031, "b": 14.243, "c": 4.143}, "sites": [["Ag", "4c", 0, 0.2002, 0.25], ["Sb", "4c", 0, 0.4115, 0.25]], "relaxed_in": "r²SCAN+rVV10", "starting_structure": "a calculated one from the Alexandria database"}, "ground_state": {"method": "r²SCAN+rVV10", "program": "dft", "energy_above_hull_meV_per_atom": 103, "magnetic_order": "none"}, "notes_on_the_results": {"notes": ["By Löwdin's projections, Sb's p orbital along the axis of Vzz holds 1.03 electrons, and the two across it 1.21 each on average. These counts move charge from anions to cations, so they compare only between sites with like neighbours, and to about 0.03 electron. In our tests an imbalance of under 0.2 electron followed the gradient poorly.", "At Ag, a coarser mesh of k-points may change the gradient by up to a quarter, or by 0.04 × 10²¹ V/m² where it is small.", "The remaining notes are on the crystal's structure and ground state.", "The crystal's relaxation began in space group P2_1/m with 4 atoms in the primitive cell, and ended within 0.03 Å of the higher symmetry of space group Cmcm."]}, "run_times": {"this_property": ["r²SCAN+rVV10 single point with electric field gradients, 2 runs (4 atoms): 20 s (4,536 k-points) and 43 s (11,700 k-points) on 16 vCPUs (AMD EPYC).", "r²SCAN+rVV10 single point (4 atoms, 2,376 k-points): 18 s on 16 vCPUs (AMD EPYC).", "Together these used 22 vCPU-minutes."]}}